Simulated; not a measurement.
{"formula": "SrGa2Si2O8", "space_group": "C2/c", "property": "point defect", "of": {"defect": "Li on Sr's site"}, "method": {"name": "HSE06 supercell at one k-point, with the atoms held where r²SCAN left them after a search in PBEsol, and corrected for its size", "program": "VASP 6.6.1, with our DFT code for the band gap and the permittivities, and pydefect 0.10.1 for the correction", "known_error": "Only two deep acceptors' levels were checked, which were 0.06 and 0.13 eV deeper than measured; it binds localised holes less deeply than our study in r²SCAN, by up to 2 eV in the widest gaps."}, "notes": ["Charges from +1 to −1 were calculated, in a supercell of 104 atoms whose images lie 11.8 Å apart. There, at one mean-value k-point, away from Γ, VASP relaxed ten defect structures with PBEsol, and then, with r²SCAN, the best at each charge that the defect held. A relaxation stops, often at its first step in the second functional, once it is predicted to gain under 4 meV more in the first or 8 meV in the second, and that gain is counted. One that runs out of steps may have up to 50 meV left. The size correction (after Kumagai and Oba) uses a static permittivity of 5.7 to 10.9 by axis.", "Only the nearest neighbours are listed, so longer bonds may be left out.", "The remaining notes are on the crystal's structure and ground state.", "A real form can lie above another if it is made at high pressure or temperature. DFT can also misrank two forms, as r²SCAN puts rutile above anatase, and hcp Co above bcc.", "The gap in r²SCAN is typically 20 to 30% too narrow, by our tests."], "caution": "Some of these results are doubtful; see the notes after them.", "values": {"host_band_gap_eV": 5.86, "stable_charges": [0, -1], "further_charges_may_be_stable": true, "transition_levels": [{"charges": "0/-1", "above_valence_band_eV": 0.94, "below_conduction_band_eV": 4.92}]}, "structure": {"cell": {"a": 13.253, "b": 13.169, "c": 8.504, "beta": 99.93}, "sites": [["Sr", "8f", 0.1842, 0.2463, 0.1993], ["Ga", "8f", 0.0799, 0.3735, 0.5242], ["Ga", "8f", 0.1301, 0.0713, 0.8804], ["Si", "8f", 0.0792, 0.1396, 0.508], ["Si", "8f", 0.1444, 0.4215, 0.9021], ["O", "8f", 0.0439, 0.1339, 0.9973], ["O", "8f", 0.059, 0.3743, 0.9977], ["O", "8f", 0.1076, 0.2503, 0.4405], ["O", "8f", 0.1189, 0.0647, 0.3795], ["O", "8f", 0.1356, 0.4568, 0.392], ["O", "8f", 0.1414, 0.1267, 0.6884], ["O", "8f", 0.1474, 0.3712, 0.729], ["O", "8f", 0.2503, 0.3751, 0.0061]], "relaxed_in": "r²SCAN", "starting_structure": "a measured one from the Crystallography Open Database"}, "ground_state": {"method": "r²SCAN", "program": "our DFT code", "energy_above_hull_meV_per_atom": 19, "magnetic_order": "none"}, "notes_on_the_results": {"notes": ["VASP then ran HSE06 on two of the defect's structures and on the perfect cell, with the atoms held. Those are the states that were stable in r²SCAN or might become so, and the hybrid hasn't tested any other charge. The valence-band top is the perfect cell's highest level, moved by r²SCAN's step from its k-point to the true top, and the gap of 5.9 eV is HSE06's by our DFT code.", "As the Fermi level rises through the gap, the defect's charge goes from 0 to −1. (0/−1) lies 0.94 eV above the valence-band top and 4.92 eV below the conduction-band bottom. No positive state was found to be stable in the gap (but no starting structure put a second hole into the first one's distortion).", "Counting from the valence-band top, the study from r²SCAN's energies, in the same gap, has (0/−1) at 1.83 eV. That study's energy at a charge of 0 isn't plain r²SCAN's, whose self-interaction tends to spread a carrier. The trapped hole's energy is taken from its orbital, as calculated in the same structure without that carrier.", "At a charge of −1, it has 5 O at 2.08 to 2.43 Å, where Sr had 7 O at 2.44 to 2.88 Å (of which 3 O are now 3.81 to 4.33 Å away), and lies 1.2 Å off the site, and one O atom has moved 0.8 Å away from the defect's site. At a charge of 0, with one unpaired electron and 92% of the atoms' spin on two O, it has 5 O at 2.01 to 2.53 Å, where Sr had 7 O at 2.44 to 2.88 Å (of which 3 O are now 3.73 to 3.99 Å away), and lies 1.2 Å off the site.", "With self-interaction taken out, the study in r²SCAN traps a hole 1.83 eV from the valence-band top, at a charge of 0. Methods can differ by half an eV or more on such a carrier, even on one structure.", "HSE06 often makes so wide a gap too narrow, by a few tenths of an eV or, in the widest, by over 2 eV, so levels may lie further from one edge or both than is given, and one just inside the true gap may be missed.", "The remaining notes are on the crystal's structure and ground state.", "The crystal lies 19 meV per atom above another structure of this formula, one from the Materials Project in space group P2_1/c."]}, "run_times": {"this_property": ["Our DFT code, r²SCAN single point (52 atoms, 18 k-points): 10 s on 16 vCPUs (AMD EPYC).", "Our DFT code, HSE06 single point (52 atoms, 8 k-points): 2.1 min on 32 vCPUs (AMD EPYC).", "Our DFT code, r²SCAN single point with band energies (52 atoms, 36 k-points, bands at 4 k-points): 16 s on 16 vCPUs (AMD EPYC).", "Our DFT code, r²SCAN DFPT Γ-point phonons, permittivity and Born charges with their ground state (52 atoms, 18 k-points, further k-points of its own for the field's response): 3.8 min on 16 vCPUs (AMD EPYC).", "pydefect, finite-size charge corrections, 20 runs: 2 to 5 s each on 4 vCPUs, summing to 59 s.", "Its runs, timed or not, include those on the perfect crystal, and the semilocal search for the defect's structures."]}}